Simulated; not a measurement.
{"formula": "NbCoAl", "space_group": "P-62m", "property": "optical response and colour of a metal", "method": {"name": "r²SCAN", "program": "dft", "known_error": "In our tests on 21 metals, its reflectance near 633 nm missed the measured one by 4 percentage points in the median, but by 19 to 28 in copper, TiN and AuAl₂, and in an earlier test by 38 in VN."}, "notes": ["The spectrum is that of independent particles, without local fields or spin–orbit coupling. The free electrons' damping isn't calculated, but taken as 0.1 eV. The transitions between bands are smeared by 0.1 eV, and their lifetimes, which would smooth peaks and dips, are left out.", "A reflectance is a flat surface's at normal incidence, and the colour is that of its mirror reflection in daylight. They and ε are means over polarisations. The film is free-standing and has that mean ε, and the sunlight is AM1.5G. The sphere is far smaller than the wavelength, and a value for a range is a mean over photon energy. The dip is the lowest clear local minimum from 390 to 750 nm, and its place is only rough.", "These are the figures of the magnetic order that is given, and can change much with that order. The plasma energy and colour can be far off if the moments are false.", "The remaining notes are on the crystal's structure and ground state.", "r²SCAN puts the magnetic metals Cr, Fe and Co too low in energy beside many of their compounds, so one that has been made can seem unstable, most of all where that element is among its competing phases.", "r²SCAN can give a metal moments that are too large, or that the real one lacks, and can choose the wrong order."], "caution": "Some of these results are doubtful; see the notes after them.", "structure": {"cell": {"a": 6.948, "c": 3.078}, "sites": [["Nb", "3f", 0.3924, 0, 0], ["Co", "1a", 0, 0, 0], ["Co", "2d", "1/3", "2/3", 0.5], ["Al", "3g", 0.733, 0, 0.5]], "relaxed_in": "r²SCAN", "starting_structure": "a calculated one from the Alexandria database"}, "values": {"unscreened_plasma_energy_of_free_electrons_eV": null, "polarisation_of_plasmon_and_onset": "none, as they are those of the mean ε", "lowest_plasmon_eV": null, "interband_onset_eV": null, "reflectance_percent": {"450 nm": 59, "550 nm": 57, "633 nm": 58, "650 nm": 59}, "permittivity_at_633_nm": {"ε1": 7.4, "ε2": 31}, "dip_in_reflectance": {"wavelength_nm": 610, "reflectance_percent": 57}, "interband_ε2": {"0.5 eV": 24, "0.75 eV": 25, "1 eV": 32, "1.25 eV": 35, "1.5 eV": 35, "2 eV": 31, "3 eV": 26, "5 eV": 8.5}, "colour_CIELAB": {"L*": 80, "a*": 1, "b*": -1, "C*": 1}, "sunlight_absorbed_by_an_opaque_piece_percent": 42, "daylight_through_a_10_nm_film_percent": 14, "width_of_hyperbolic_range_eV": 0.0, "absorption_of_a_small_sphere_in_water_um2_per_um3": {"400 to 700 nm": 8.7, "700 to 1350 nm": 2.4}, "mean_interband_ε2_from_800_to_2500_nm": 30}, "ground_state": {"method": "r²SCAN", "program": "dft", "energy_above_hull_meV_per_atom": 106, "magnetic_order": "ferromagnetic"}, "notes_on_the_results": {"notes": ["In this method it is a semimetal, whose few free carriers depend on how the Fermi level is smeared. Their plasma energy comes out about 1.2 eV (1.3 across c and 1.2 along c), which is too rough to count as a value, and the plasmon gets none either.", "Up to 8 eV, the mean ε₂ of the transitions between bands has a local peak of 41 at 1.7 eV. It is already over 1 at 0.3 eV, the lowest energy that is looked at, so no onset is given.", "The absorption of a small sphere of it in water has no strong, clear peak between 0.5 and 5 eV, but rises to 63 μm² per μm³ by 5 eV. The sphere's plasmon needs ε₁ near −3.5 and a small ε₂.", "From 2.56 eV to 2.95 eV, ε₁ is negative for one polarisation and positive for another, and that is the widest of several such stretches. But to count as hyperbolic it has to be larger in size than ε₂ in both, and no such range is 0.05 eV wide. Within that stretch it comes nearest at 2.84 eV, where ε is −5.1 + 23i across c and 10 + 35i along c."]}, "run_times": {"this_property": ["r²SCAN single point with independent-particle optics (9 atoms, 784 k-points, 123 bands, k·p interpolation between the k-points, spin-polarised): 4.0 min on 4 vCPUs (Intel Xeon)."]}}